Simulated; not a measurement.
{"formula": "ScGa3", "space_group": "Pm-3m", "property": "phonon-limited electrical resistivity", "method": {"name": "Harmonic phonons and their coupling to the electrons by linear response in r²SCAN, without spin–orbit coupling, and then the Boltzmann equation, whose result our own script scales to the converged plasma energy", "program": "dft", "known_error": "In our tests it gave 0.35 to 1.6 times the measured resistivities of 37 compounds, and typically 0.85 times."}, "notes": ["The mesh of phonons stands for a supercell 12 Å wide. The electrons' smearing of 0.4 eV, with which the phonons were calculated, can hide a weak charge-density wave. For the sums over the Fermi surface, the phonons and their coupling were interpolated onto a much denser mesh.", "The wire is a square one along an edge of the cubic cell, whose walls scatter every electron diffusely. Wires in other directions may differ: in our two tests on cubic metals, they gave up to 7% more in NiAl, and about twice as much in ReO₃.", "In our tests on 20 superconductors, λ in r²SCAN was typically 1.5 times the value inferred from experiment."], "values": {"resistivity_300K_microohm_cm": 13, "resistivity_rise_300K_percent_per_K": 0.36, "resistivity_77K_microohm_cm": 1.9, "resistivity_of_8nm_wire_along_best_of_three_axes_300K_microohm_cm": 25, "current_weighted_mean_free_path_300K_nm": 8.2, "drude_lifetime_300K_fs": 7.6, "electronic_thermal_conductivity_by_wiedemann_franz_300K_W_per_m_K": 58, "plasma_energy_eV": 7.1, "root_mean_square_fermi_speed_1e6_m_per_s": 0.85, "states_of_both_spins_at_fermi_level_per_eV_per_atom": 0.45, "electron_phonon_coupling_lambda": 0.57, "transport_electron_phonon_coupling": 0.58, "phonon_energy_below_which_half_of_the_transport_coupling_lies_meV": 17, "phonon_energy_below_which_half_of_the_resistivity_at_77K_lies_meV": 15}, "measured": ["Measured: electron–phonon coupling constant 0.45 (by McMillan's formula, inverted McMillan formula from Tc and the Debye temperature)."], "structure": {"cell": {"a": 4.073}, "sites": [["Sc", "1a", 0, 0, 0], ["Ga", "3c", 0, 0.5, 0.5]], "relaxed_in": "r²SCAN", "starting_structure": "a measured one from the Crystallography Open Database"}, "ground_state": {"method": "r²SCAN", "program": "dft", "energy_above_hull_meV_per_atom": 0, "magnetic_order": "none"}, "notes_on_the_results": {"notes": ["In μΩ cm, the resistivity is 1207 times the transport coupling, λ_tr, over the square of the plasma energy in eV, times 0.95 for how fully 300 K excites the phonons, and times 0.96 for the rest: the current favours the states that scatter least, and the bands change within kT of the Fermi level. The rise with temperature and the value at 77 K are by Ziman's formula, which at 77 K lay 10 to 80% above the full Boltzmann equation in our tests.", "The mean free path isn't scaled to the converged plasma energy, and its convergence with the mesh for the Fermi surface wasn't checked. With an eighth of the points on the mesh for the Fermi surface, the resistivity comes out 16% lower, and the wire's differs by under 1%. That is usually mostly the coarser mesh's own error, and no error bar. The full mesh's density of states is within 3% of the converged one. The phonons' own mesh wasn't refined. The phonons were calculated directly at none of the wavevectors that would double the primitive cell, so an instability there could be missed."]}, "run_times": {"this_property": ["r²SCAN single point (4 atoms, 128 k-points): 4 s on 4 vCPUs (AMD EPYC).", "r²SCAN relaxation, 2 runs (4 atoms): 7 s (9×9×9 k-mesh, 4 steps) and 13 s (3,456 k-points, 5 steps) on 4 vCPUs (AMD EPYC).", "r²SCAN DFPT electron–phonon coupling with its ground state, Boltzmann resistivity and Eliashberg equations (4 atoms, 9×9×9 k-mesh, 3×3×3 q-mesh, 24×24×24 fine k- and q-mesh): 11 min on 16 vCPUs (AMD EPYC).", "Together these used 2.9 vCPU-hours."]}}